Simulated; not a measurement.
{"series": "Ta on C's site in 3C-SiC, at each charge, as a scatterer of heat", "what_changes": "the charge", "about": "These values are gathered from the members' own records, and the series may have further members that aren't given here. A pair of members is compared in the methods that have both. The methods disagree on it if two put it in opposite orders, each by more than any stated margin, and it's otherwise too close to tell if one is within that margin. Signs are counted likewise. A percentage is null where the mean size is within the margin. Agreement between methods doesn't show that they're right.", "quantities": [{"quantity": "the thermal resistivity that 1e20 defects per cm³ add at 300 K, in m K/kW", "methods_and_checks": ["Each value is from VASP's force constants in that method, our T-matrix for one defect, and phono3py's Boltzmann equation, with our own sum over the three lowest branches. HSE06 and PBEsol take part of their force constants from r²SCAN, so the three aren't independent. Scattering by free carriers is left out, and for dopants that give them the measured added resistivity is typically four times r²SCAN's. For other impurities r²SCAN's is typically off by a factor of 1.6, either way. Both missed our pass mark of 1.5. Defects nearly always lower the conductivity, so the tally of signs says little here."], "members": [{"member": "a charge of +3", "note": "In r²SCAN the guest has moved 1.4 Å off the site of the C that it replaces, so it isn't a plain substitution, and is more like an interstitial beside a vacancy.", "r²SCAN": 8.34, "HSE06": 8.23, "PBEsol": 8.93}, {"member": "a charge of +1", "note": "In r²SCAN the guest has moved 1.0 Å off the site of the C that it replaces, so it isn't a plain substitution.", "r²SCAN": 6.98, "HSE06": 6.96, "PBEsol": 7.47}], "agreement": {"all methods": {"on_each_member's_sign": {"agree": 2, "disagree": 0}, "on_each_pair's_order": {"agree": 1, "disagree": 0}}, "HSE06 against r²SCAN": {"on_each_member's_sign": {"agree": 2, "disagree": 0}, "on_each_pair's_order": {"agree": 1, "disagree": 0}, "mean_difference": -0.065, "mean_absolute_difference_as_percent_of_the_mean_size": 0.8, "mean_absolute_difference_in_changes_between_members_as_percent_of_their_mean_size": 6.6}, "PBEsol against r²SCAN": {"on_each_member's_sign": {"agree": 2, "disagree": 0}, "on_each_pair's_order": {"agree": 1, "disagree": 0}, "mean_difference": 0.54, "mean_absolute_difference_as_percent_of_the_mean_size": 7.0, "mean_absolute_difference_in_changes_between_members_as_percent_of_their_mean_size": 7.4}}}, {"quantity": "the fall in the conductivity, as a mean over directions, at 300 K with 1e20 defects per cm³, in per cent", "methods_and_checks": ["Each value is from VASP's force constants in that method, our T-matrix for one defect, and phono3py's Boltzmann equation, with our own sum over the three lowest branches. HSE06 and PBEsol take part of their force constants from r²SCAN, so the three aren't independent. Scattering by free carriers is left out, and for dopants that give them the measured added resistivity is typically four times r²SCAN's. For other impurities r²SCAN's is typically off by a factor of 1.6, either way. Both missed our pass mark of 1.5. Defects nearly always lower the conductivity, so the tally of signs says little here."], "members": [{"member": "a charge of +3", "note": "In r²SCAN the guest has moved 1.4 Å off the site of the C that it replaces, so it isn't a plain substitution, and is more like an interstitial beside a vacancy.", "r²SCAN": 79.9, "HSE06": 81.0, "PBEsol": 80.5}, {"member": "a charge of +1", "note": "In r²SCAN the guest has moved 1.0 Å off the site of the C that it replaces, so it isn't a plain substitution.", "r²SCAN": 76.9, "HSE06": 78.2, "PBEsol": 77.6}], "agreement": {"margin": 1.0, "all methods": {"on_each_member's_sign": {"agree": 2, "disagree": 0}, "on_each_pair's_order": {"agree": 1, "disagree": 0}}, "HSE06 against r²SCAN": {"on_each_member's_sign": {"agree": 2, "disagree": 0}, "on_each_pair's_order": {"agree": 1, "disagree": 0}, "mean_difference": 1.2, "mean_absolute_difference_as_percent_of_the_mean_size": 1.5, "mean_absolute_difference_in_changes_between_members_as_percent_of_their_mean_size": 6.7}, "PBEsol against r²SCAN": {"on_each_member's_sign": {"agree": 2, "disagree": 0}, "on_each_pair's_order": {"agree": 1, "disagree": 0}, "mean_difference": 0.65, "mean_absolute_difference_as_percent_of_the_mean_size": 0.8, "mean_absolute_difference_in_changes_between_members_as_percent_of_their_mean_size": 3.3}}}, {"quantity": "the guest's mean stiffness against being moved alone, as a change in per cent from that of the atom that it replaces", "methods_and_checks": ["Each value is from VASP's force constants in that method, our T-matrix for one defect, and phono3py's Boltzmann equation, with our own sum over the three lowest branches. HSE06 and PBEsol take part of their force constants from r²SCAN, so the three aren't independent. Scattering by free carriers is left out, and for dopants that give them the measured added resistivity is typically four times r²SCAN's. For other impurities r²SCAN's is typically off by a factor of 1.6, either way. Both missed our pass mark of 1.5."], "members": [{"member": "a charge of +3", "note": "In r²SCAN the guest has moved 1.4 Å off the site of the C that it replaces, so it isn't a plain substitution, and is more like an interstitial beside a vacancy.", "r²SCAN": 41.0, "HSE06": 41.0, "PBEsol": 42.0}, {"member": "a charge of +1", "note": "In r²SCAN the guest has moved 1.0 Å off the site of the C that it replaces, so it isn't a plain substitution.", "r²SCAN": 19.0, "HSE06": 17.0, "PBEsol": 15.0}], "agreement": {"margin": 2.0, "all methods": {"on_each_member's_sign": {"agree": 2, "disagree": 0}, "on_each_pair's_order": {"agree": 1, "disagree": 0}}, "HSE06 against r²SCAN": {"on_each_member's_sign": {"agree": 2, "disagree": 0}, "on_each_pair's_order": {"agree": 1, "disagree": 0}, "mean_difference": -1.0, "mean_absolute_difference_as_percent_of_the_mean_size": 3.3, "mean_absolute_difference_in_changes_between_members_as_percent_of_their_mean_size": 9.1}, "PBEsol against r²SCAN": {"on_each_member's_sign": {"agree": 2, "disagree": 0}, "on_each_pair's_order": {"agree": 1, "disagree": 0}, "mean_difference": -1.5, "mean_absolute_difference_as_percent_of_the_mean_size": 8.3, "mean_absolute_difference_in_changes_between_members_as_percent_of_their_mean_size": 22.7}}}]}